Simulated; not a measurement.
{"material": "amorphous SiO₂/largely crystalline HfO₂ with an oxide layer of 50% Ba and 50% Dy", "family": "dipole layers between amorphous silica and largely crystalline hafnia", "design": {"dopant": "Dy", "codopant": "Ba", "share": 50}, "added_cations_1e14_per_cm2": {"Ba": 3.63, "Dy": 3.63}, "method": "Learned potentials made this structure. NEP89 quenched the two films, and PET-MAD relaxed them, and then, with every mass set to 25 u, melted the middle of the stack at 5000 K, held it at 3200 K for 4.5 ps, cooled it to 1400 K in 9 ps and then to 100 K, and relaxed it. r²SCAN in our DFT code at 500 eV (PAW, Γ point, dipole correction) then relaxed it for up to 12 steps, towards 0.12 eV/Å. Atoms tagged 0 stayed where the potentials put them, and those tagged 2 moved as one body. The undoped stacks' and crystalline oxides' values were calculated beforehand in our DFT code, with the same PAW files. A threshold shift is the vacuum step of a blank, which is the same stack with a layer of HfO₂, less this stack's. The learned potential is poor for open 4f shells, so it melted Y in place of Dy, and only the DFT relaxation tells the two apart. There Dy is trivalent, with its 4f electrons held in the core, so their levels are left out of the gap.", "check_against_measurements": "This method missed its check: for six elements, differences between mean shifts were 0.32 V off, where 0.25 was allowed and predicting no change gives 0.44. That supports a large change's direction, and not its size. The other quantities are unchecked. No measured shift was compared for Ba. Measured with Dy alone, in other stacks: about −0.25 V from a 1 nm cap, of which an unknown share reached the interface (Van Elshocht et al., Journal of Vacuum Science and Technology B 27, 209, 2009).", "limits": "There is no silicon channel, gate metal or fixed charge, and the layer was put at the interface by hand. The potentials have no explicit long-range electrostatics. PET-MAD's energies favour large dipoles more than r²SCAN's do, so it probably exaggerates differences between layers. The slab's free faces can set its gap. The melt's height is fixed by an assumed volume for each oxide, which the added thickness mostly repeats.", "note": "This is one small glass. Its step scatters from glass to glass by 0.6 to 1.2 V, depending on the layer, so only the mean of many is a prediction. A state's shares are as our DFT code divides it among the atoms, and another division would give other shares.", "caution": "Some of these results are doubtful; see the notes after them.", "zero_of_the_shifts": "The blank only adds HfO₂ to HfO₂, which should shift nothing, yet its vacuum step lies 0.26 ± 0.05 V from that of the stack with no layer, for an unknown cause. So the zero of these shifts is unsure by about that much, and those from the blank were mostly more negative than the measured ones.", "threshold_shift_of_all_cells_V": {"mean": -0.98, "standard_error": 0.08, "cells": 128, "mean_from_the_stack_with_no_layer": -0.715}, "r2SCAN": {"vacuum_step_hafnia_less_silica_eV": -0.231, "slab_gap_eV": 3.906, "highest_filled_state_shares": {"O": 0.93, "Si": 0.0, "Hf": 0.01, "Dy": 0.02, "Ba": 0.03}, "lowest_empty_state_shares": {"O": 0.66, "Si": 0.19, "Hf": 0.05, "Dy": 0.03, "Ba": 0.07}, "threshold_shift_V": -1.63, "largest_force_left_eV_per_angstrom": 0.107, "dopants": {"Ba": {"effective_coordination_number": 5.03, "oxygen_bond_angstrom": 2.688, "share_of_its_oxygens_on_Si": 0.78, "share_of_its_oxygens_on_Hf": 0.28}, "Dy": {"effective_coordination_number": 5.41, "oxygen_bond_angstrom": 2.257, "share_of_its_oxygens_on_Si": 0.11, "share_of_its_oxygens_on_Hf": 0.83}}, "Si_O_Si_bridges": 44, "oxygens_on_one_Si": 8, "O_O_bonds": 0}, "structure_from_the_learned_potentials": {"cell_angstrom": [10.5, 10.5, 29.0], "elements": "O O O O Si O Si O O O O O Si O O Si Si Si O Si Si O O O Si O Si O O Si O O O Si O O O O O Si Si O O Si O O O O O Si Si O O O O O O Si Si O Si O O O Si Si O O Si O O Si O Hf Hf O O O O O O O O O O O O Hf O O Hf Hf O O O Hf Hf O O Hf O Hf Hf O Hf Hf Hf Hf O O Hf O Hf O O O O O O O O O O Hf O O O O Hf Hf Hf Hf O O O O Hf O Hf O O Hf O O Dy O O O O Dy O Dy Ba O O Ba O Dy Ba Ba O O", "tags": "010011110010000101000110111100010010000011101100100010111111000110101101212112222211122112221222111211121121112222121111211121222112122222212111111111111111111111", "positions_angstrom": [[7.958, 3.794, 7.439], [4.952, 5.742, 10.221], [5.118, 6.359, 5.139], [9.864, 5.05, 5.888], [2.866, 9.741, 9.369], [0.714, 2.916, 9.497], [3.73, 4.617, 10.599], [2.173, 9.576, 18.095], [9.252, 0.925, 7.59], [0.346, 1.408, 5.457], [7.097, 5.555, 11.722], [6.62, 9.999, 7.453], [1.799, 3.466, 8.401], [5.679, 4.941, 7.228], [5.818, 0.955, 5.28], [9.547, 7.95, 11.769], [1.825, 1.175, 6.135], [4.343, 3.305, 13.336], [1.164, 7.209, 6.346], [4.845, 2.131, 5.83], [5.746, 4.946, 5.595], [6.584, 3.933, 9.532], [3.203, 2.138, 13.4], [1.703, 10.051, 6.14], [0.96, 1.445, 10.14], [2.575, 5.333, 11.381], [8.225, 5.515, 13.009], [7.525, 6.48, 9.276], [5.318, 7.782, 7.468], [0.31, 5.913, 6.92], [3.46, 8.271, 5.794], [5.773, 2.828, 13.929], [8.858, 8.914, 8.619], [5.643, 9.071, 8.402], [2.056, 10.377, 13.237], [2.117, 8.838, 8.219], [7.311, 4.863, 5.13], [4.976, 3.59, 5.078], [1.847, 2.175, 7.423], [2.095, 8.552, 6.62], [8.932, 7.323, 9.044], [0.313, 8.848, 12.137], [7.762, 0.374, 9.904], [9.296, 1.217, 5.961], [9.354, 6.735, 12.824], [3.195, 3.841, 9.216], [4.357, 10.012, 8.72], [9.771, 6.56, 7.945], [6.258, 8.731, 9.857], [6.4, 3.652, 7.912], [5.002, 7.804, 5.868], [8.697, 2.614, 5.385], [9.828, 7.205, 10.369], [8.28, 0.032, 5.411], [10.272, 0.38, 9.873], [6.2, 0.009, 11.978], [4.552, 3.611, 11.686], [9.018, 0.012, 8.91], [7.03, 9.737, 10.913], [2.694, 9.075, 10.857], [6.719, 10.214, 5.816], [3.318, 1.574, 5.557], [5.481, 2.404, 7.341], [1.121, 1.766, 11.699], [1.748, 1.472, 13.161], [8.514, 4.124, 5.942], [2.292, 0.739, 9.561], [6.064, 8.851, 5.191], [6.565, 5.5, 10.161], [2.532, 7.855, 13.26], [1.253, 4.799, 7.652], [1.931, 8.983, 12.34], [6.243, 2.438, 22.098], [8.817, 2.634, 19.707], [7.708, 2.436, 23.49], [0.533, 0.647, 16.504], [7.363, 2.615, 18.278], [0.99, 5.939, 22.101], [0.99, 9.443, 22.098], [0.993, 2.442, 22.107], [8.966, 9.452, 21.9], [3.754, 7.692, 23.857], [10.092, 9.47, 18.322], [0.687, 2.158, 14.14], [10.11, 7.637, 20.211], [6.56, 4.184, 23.92], [3.717, 9.453, 21.901], [10.284, 2.44, 15.932], [4.963, 6.051, 18.319], [3.752, 4.19, 23.867], [5.13, 7.687, 22.391], [7.713, 5.936, 23.489], [8.816, 4.06, 15.963], [1.315, 7.691, 23.91], [8.968, 2.44, 21.908], [5.124, 0.689, 22.39], [3.506, 6.044, 19.772], [2.204, 0.625, 20.151], [2.265, 2.32, 18.241], [10.374, 0.692, 22.392], [4.897, 3.988, 20.16], [3.593, 9.444, 19.694], [8.798, 9.291, 19.832], [6.566, 7.687, 23.916], [8.822, 5.919, 19.774], [3.41, 2.292, 19.902], [7.713, 9.44, 23.486], [1.065, 4.17, 18.377], [7.494, 9.716, 18.406], [7.519, 5.771, 18.038], [2.462, 5.939, 23.486], [6.24, 9.438, 22.101], [2.461, 2.44, 23.495], [9.0, 4.191, 23.864], [10.184, 4.151, 20.19], [1.308, 0.689, 23.919], [9.952, 7.62, 16.203], [2.412, 4.237, 19.947], [2.3, 5.852, 17.976], [7.602, 7.598, 19.853], [9.0, 0.688, 23.865], [8.494, 1.227, 15.682], [5.328, 3.771, 16.91], [6.228, 7.88, 18.307], [6.557, 0.689, 23.916], [4.758, 0.755, 20.191], [3.75, 0.692, 23.863], [1.312, 4.193, 23.922], [10.378, 7.692, 22.388], [6.205, 4.289, 18.667], [0.921, 0.672, 18.511], [10.376, 4.188, 22.396], [7.65, 4.296, 20.181], [8.967, 5.942, 21.904], [9.004, 7.693, 23.857], [3.72, 5.937, 21.904], [2.461, 9.444, 23.485], [3.717, 2.444, 21.909], [5.125, 4.185, 22.395], [4.754, 9.157, 18.042], [6.241, 5.935, 22.105], [8.557, 6.196, 16.286], [2.4, 7.693, 19.887], [1.172, 3.951, 16.33], [7.032, 2.813, 15.87], [7.308, 7.853, 16.542], [4.915, 7.76, 20.273], [8.967, 4.124, 12.904], [8.191, 8.812, 11.627], [3.741, 5.253, 16.342], [9.774, 0.756, 20.135], [8.805, 9.639, 16.557], [3.258, 9.4, 15.778], [7.524, 5.935, 14.408], [10.162, 2.525, 18.151], [4.854, 6.896, 13.187], [10.077, 5.746, 18.155], [0.877, 7.632, 18.261], [7.279, 2.35, 11.841], [1.081, 5.001, 13.299], [4.152, 7.12, 15.583], [3.776, 4.602, 14.122]]}, "structure_after_r2SCAN": {"cell_angstrom": [10.5, 10.5, 29.0], "elements": "O O O O Si O Si O O O O O Si O O Si Si Si O Si Si O O O Si O Si O O Si O O O Si O O O O O Si Si O O Si O O O O O Si Si O O O O O O Si Si O Si O O O Si Si O O Si O O Si O Hf Hf O O O O O O O O O O O O Hf O O Hf Hf O O O Hf Hf O O Hf O Hf Hf O Hf Hf Hf Hf O O Hf O Hf O O O O O O O O O O Hf O O O O Hf Hf Hf Hf O O O O Hf O Hf O O Hf O O Dy O O O O Dy O Dy Ba O O Ba O Dy Ba Ba O O", "tags": "010011110010000101000110111100010010000011101100100010111111000110101101212112222211122112221222111211121121112222121111211121222112122222212111111111111111111111", "positions_angstrom": [[7.958, 3.794, 7.439], [4.906, 5.752, 10.134], [5.118, 6.359, 5.139], [9.864, 5.05, 5.888], [2.865, 9.745, 9.36], [0.688, 2.91, 9.457], [3.685, 4.65, 10.543], [1.811, 9.499, 17.919], [9.252, 0.925, 7.59], [0.346, 1.408, 5.457], [7.056, 5.626, 11.622], [6.62, 9.999, 7.453], [1.799, 3.466, 8.401], [5.679, 4.941, 7.228], [5.818, 0.955, 5.28], [9.464, 7.981, 11.754], [1.825, 1.175, 6.135], [4.223, 3.278, 13.25], [1.164, 7.209, 6.346], [4.845, 2.131, 5.83], [5.746, 4.946, 5.595], [6.566, 3.941, 9.517], [3.129, 2.081, 13.331], [1.703, 10.051, 6.14], [0.942, 1.434, 10.09], [2.514, 5.376, 11.28], [8.144, 5.555, 12.916], [7.458, 6.489, 9.155], [5.318, 7.782, 7.468], [0.31, 5.913, 6.92], [3.46, 8.271, 5.794], [5.654, 2.816, 13.827], [8.858, 8.914, 8.619], [5.643, 9.071, 8.402], [1.974, 10.341, 13.183], [2.117, 8.838, 8.219], [7.311, 4.863, 5.13], [4.976, 3.59, 5.078], [1.847, 2.175, 7.423], [2.095, 8.552, 6.62], [8.882, 7.314, 9.012], [0.256, 8.87, 12.024], [7.728, 0.397, 9.869], [9.296, 1.217, 5.961], [9.246, 6.811, 12.848], [3.198, 3.826, 9.176], [4.357, 10.012, 8.72], [9.771, 6.56, 7.945], [6.262, 8.735, 9.851], [6.4, 3.652, 7.912], [5.002, 7.804, 5.868], [8.697, 2.614, 5.385], [9.684, 7.16, 10.386], [8.28, 0.032, 5.411], [10.257, 0.368, 9.852], [6.117, 0.064, 11.925], [4.473, 3.632, 11.624], [8.996, 0.011, 8.907], [6.984, 9.785, 10.898], [2.68, 9.077, 10.836], [6.719, 10.214, 5.816], [3.318, 1.574, 5.557], [5.481, 2.404, 7.341], [1.109, 1.76, 11.632], [1.668, 1.438, 13.106], [8.514, 4.124, 5.942], [2.276, 0.737, 9.508], [6.064, 8.851, 5.191], [6.516, 5.529, 10.083], [2.4, 7.802, 13.196], [1.253, 4.799, 7.652], [1.862, 8.959, 12.279], [5.841, 2.367, 21.895], [8.464, 2.562, 19.522], [7.306, 2.364, 23.288], [0.214, 0.566, 16.318], [7.012, 2.519, 18.117], [0.588, 5.867, 21.899], [0.588, 9.372, 21.895], [0.59, 2.37, 21.905], [8.564, 9.38, 21.698], [3.352, 7.621, 23.654], [9.72, 9.411, 18.124], [0.56, 2.105, 14.032], [9.718, 7.569, 20.0], [6.158, 4.112, 23.717], [3.315, 9.381, 21.699], [10.005, 2.367, 15.744], [4.601, 5.946, 18.152], [3.35, 4.119, 23.665], [4.728, 7.615, 22.189], [7.31, 5.864, 23.287], [8.5, 3.973, 15.806], [0.913, 7.62, 23.707], [8.566, 2.368, 21.706], [4.722, 0.617, 22.187], [3.129, 5.984, 19.59], [1.828, 0.564, 19.955], [1.888, 2.259, 18.047], [9.972, 0.62, 22.19], [4.515, 3.912, 19.98], [3.226, 9.368, 19.505], [8.411, 9.224, 19.622], [6.163, 7.615, 23.713], [8.436, 5.849, 19.582], [3.047, 2.22, 19.7], [7.31, 9.369, 23.284], [0.702, 4.108, 18.199], [7.131, 9.627, 18.171], [7.146, 5.676, 17.852], [2.06, 5.867, 23.284], [5.837, 9.366, 21.899], [2.059, 2.368, 23.293], [8.598, 4.119, 23.661], [9.81, 4.089, 19.98], [0.906, 0.617, 23.716], [9.658, 7.557, 16.035], [2.031, 4.171, 19.758], [1.928, 5.801, 17.813], [7.217, 7.523, 19.641], [8.597, 0.616, 23.662], [8.229, 1.147, 15.446], [4.975, 3.649, 16.772], [5.87, 7.785, 18.09], [6.155, 0.617, 23.713], [4.39, 0.682, 19.986], [3.348, 0.62, 23.661], [0.91, 4.121, 23.719], [9.975, 7.62, 22.186], [5.837, 4.209, 18.508], [0.554, 0.597, 18.33], [9.974, 4.117, 22.193], [7.28, 4.216, 20.003], [8.565, 5.87, 21.702], [8.602, 7.621, 23.655], [3.318, 5.865, 21.701], [2.059, 9.372, 23.283], [3.315, 2.372, 21.707], [4.722, 4.114, 22.192], [4.402, 9.076, 17.853], [5.839, 5.863, 21.902], [8.285, 6.112, 16.165], [2.021, 7.629, 19.721], [0.857, 3.926, 16.144], [6.761, 2.7, 15.81], [7.002, 7.757, 16.347], [4.536, 7.685, 20.064], [8.934, 4.195, 12.784], [8.152, 8.904, 11.635], [3.406, 5.133, 16.244], [9.403, 0.684, 19.938], [8.485, 9.547, 16.333], [2.972, 9.302, 15.653], [7.324, 5.897, 14.256], [9.806, 2.45, 17.944], [4.756, 6.802, 13.211], [9.694, 5.682, 17.948], [0.514, 7.577, 18.096], [7.233, 2.398, 11.834], [0.985, 5.047, 13.226], [3.908, 7.004, 15.514], [3.601, 4.549, 14.022]]}, "notes_on_the_results": {"known_limit": "Where our DFT code holds a lanthanide's 4f shell in the core, it uses pslibrary's PAW files with an added f projector. That projector was set by agreement with VASP, so a repeat in VASP isn't wholly independent. "}, "run_times": ["melt and quench of 2 cells with the learned potential PET-MAD, 64 runs (162 atoms): 2,044 to 5,319 s each on 4 vCPUs (AMD EPYC, Intel Xeon).", "r²SCAN relaxation in our DFT code, 128 runs (162 atoms): 120 to 1,355 s each on 16 vCPUs (AMD EPYC, Intel Xeon).", "HSE06 single point in our DFT code, 4 runs (162 atoms): 487 to 841 s each on 16 vCPUs (AMD EPYC)."]}